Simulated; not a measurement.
{"formula": "CrMn3P4", "space_group": "Pm", "property": "magnetic moments under pressure", "method": {"name": "r²SCAN, from cells of slightly less and more volume with the shape and atoms relaxed, at 0 K", "program": "dft", "known_error": "In our tests of r²SCAN on three strongly magnetic metals, the net moment's fall with pressure was within 12% of the measured one in two of them, but three times too small in YFe₂, and in 29 crystals whose d ln m/d ln V was 1 or more, another meta-GGA found no magnetic order in half, and typically differed by a factor of two in the rest."}, "notes": ["r²SCAN can give V, Cr or Mn moments that are too large, or that the real metal lacks, and may then make it far too soft. In one test, on ten metals in which a third or more of the atoms were of those elements and had at least 1 μB, three bulk moduli were 24 to 43% below the measured ones, and the rest within 18%.", "The remaining notes are on the crystal's structure and ground state.", "r²SCAN puts the magnetic metals Cr, Fe and Co too low in energy beside many of their compounds, so one that has been made can seem unstable, most of all where that element is among its competing phases.", "r²SCAN can give a metal moments that are too large, or that the real one lacks, and can choose the wrong order."], "values": {"log_moment_slope_with_log_volume": 1.75, "hydrostatic_bulk_modulus_GPa": 20.9}, "structure": {"cell": {"a": 5.43, "b": 3.406, "c": 5.99, "beta": 89.63}, "sites": [["Cr", "1a", 0, 0, 0], ["Mn", "1a", 0.5048, 0, 0.0567], ["Mn", "1b", 0.4915, 0.5, 0.4963], ["Mn", "1b", 0.9946, 0.5, 0.5671], ["P", "1a", 0.2182, 0, 0.3584], ["P", "1a", 0.7132, 0, 0.6989], ["P", "1b", 0.2808, 0.5, 0.864], ["P", "1b", 0.779, 0.5, 0.2032]], "relaxed_in": "r²SCAN", "starting_structure": "a calculated one from the Materials Project"}, "ground_state": {"method": "r²SCAN", "program": "dft", "energy_above_hull_meV_per_atom": 13, "magnetic_order": "antiferromagnetic", "kind_of_order_is_decided_in_this_method": false}, "notes_on_the_results": {"notes": ["With 0.5% less and more volume (steps of 0.005 in ln V), and the shape and atoms relaxed, in the same magnetic order, the pressure changes by +0.098 and −0.111 GPa, which is a bulk modulus of 20.9 GPa. Each 1% of volume changes a by 0.59%, b by 0.39% and c by 0.02%, and the angles too.", "The integral of the spin density's size, which is 1.59 μB per atom, changes by −0.89% when squeezed and by +0.86% when stretched, so d ln m/d ln V is 1.75.", "The usual steps of 2%, with a looser tolerance on the forces, were set aside, since their pressures changed unevenly. That may be the crystal's own response, in which case these results hold only for small changes of volume, or it may be numerical, as where a run ends in a higher electronic state. Even at the small step the two sides' moduli differ by about a tenth or more, so their mean is rough.", "Its elastic constants, which are themselves uncertain, give a hydrostatic bulk modulus that differs by over 5%, so the modulus and any slopes are rough.", "The three cells that give the values were all relaxed in the DFT code. The run times, inputs and messages also cover those of the larger steps."]}, "run_times": {"this_property": ["r²SCAN relaxation in a fixed cell, 9 runs (16 atoms, 400 k-points, spin-polarised): from 55 s (3 steps) to 85 s (6 steps) on 16 vCPUs (AMD EPYC), summing to 10 min.", "r²SCAN relaxation in a fixed cell, 3 runs (16 atoms, 400 k-points, spin-polarised): from 64 s (2 steps) to 1.7 min (4 steps) on 16 vCPUs (Intel Xeon), summing to 4.3 min.", "Together these used 3.9 vCPU-hours."]}}